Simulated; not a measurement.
{"formula": "BaV2SiO8", "space_group": "C2/m", "property": "band gap under pressure", "method": {"name": "r²SCAN, from cells of slightly less and more volume with the shape and atoms relaxed, at 0 K", "program": "dft", "known_error": "In our tests of r²SCAN on nine mostly stiff crystals without moments, the gap's dE/d ln V was on average 1.0 eV from the measured one and its dE/dP 7 meV per GPa, though a soft crystal's error per GPa can be many times that."}, "notes": ["The remaining notes are on the crystal's structure and ground state.", "In our tests on thirteen oxides of pentavalent V, the gap in r²SCAN was from 13% narrower than the measured one to 30% wider, and more often wider."], "structure": {"cell": {"a": 8.482, "b": 5.352, "c": 7.475, "beta": 93.79}, "sites": [["Ba", "2a", 0, 0, 0], ["V", "4i", 0.3666, 0, 0.6966], ["Si", "2c", 0, 0, 0.5], ["O", "4i", 0.2053, 0, 0.5529], ["O", "4i", 0.3201, 0, 0.9088], ["O", "8j", 0.0219, 0.2308, 0.332]], "relaxed_in": "r²SCAN", "starting_structure": "a calculated one from the Open Quantum Materials Database"}, "values": {"gap_slope_with_pressure_meV_per_GPa": 37.3, "gap_slope_with_log_volume_eV": -2.1, "least_direct_gap_slope_with_log_volume_eV": -2.17, "hydrostatic_bulk_modulus_GPa": 56.4}, "ground_state": {"method": "r²SCAN", "program": "dft", "energy_above_hull_meV_per_atom": 35, "band_gap_eV": 3.41, "magnetic_order": "none"}, "notes_on_the_results": {"notes": ["With 2% less and more volume (steps of 0.02 in ln V), and the shape and atoms relaxed, the pressure changes by +1.13 and −1.12 GPa, which is a bulk modulus of 56.4 GPa. Each 1% of volume changes a by 0.67%, b by 0.05% and c by 0.26%, and the angles too.", "The r²SCAN gap changes by +42 meV when squeezed and by −42 meV when stretched, so dE/d ln V is −2.10 eV and dE/dP is 37.3 meV per GPa.", "The least direct gap changes by +43 meV when squeezed and by −44 meV when stretched, so its dE/d ln V is −2.17 eV and its dE/dP is 38.5 meV per GPa."]}, "run_times": {"this_property": ["r²SCAN relaxation in a fixed cell, 7 runs (12 atoms, 240 k-points): from 6 s (2 steps) to 26 s (6 steps) on 16 vCPUs, summing to 2.2 min.", "r²SCAN single point with band energies, 3 runs (12 atoms, bands at 53 k-points): from 10 s (63 k-points) to 11 s (48 k-points) on 4 vCPUs (Intel Xeon), summing to 32 s.", "Together these used 38 vCPU-minutes."]}}